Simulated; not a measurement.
{"formula": "Rb8As2Te", "space_group": "Immm", "property": "spin–orbit splittings at the band edges", "method": {"name": "r²SCAN with spin–orbit coupling", "program": "dft", "known_error": "In our tests on 11 semiconductors with no atom heavier than tellurium, r²SCAN's split-off energies were typically 5% under the measured ones (in Carrier and Wei, arXiv:cond-mat/0403409), while its gaps are usually too narrow, and its spin splittings have had only one test against measurement (Sakano et al., arXiv:1205.3005)."}, "notes": ["The bands, and so the gap, were made self-consistent with spin–orbit coupling, with no atom moved.", "The crystal has an inversion, which with time reversal keeps every level twofold, so no band's spins are split.", "Coordinates of k are in the reciprocal axes of the conventional cell.", "The remaining notes are on the crystal's structure and ground state.", "Without spin–orbit coupling, a narrow gap in r²SCAN+rVV10 of a compound of Sb, Te, Hg or Tl can be too wide as well as too narrow."], "values": {"r²SCAN_gap_without_the_coupling_eV": 0.66, "r²SCAN_gap_with_the_coupling_eV": 0.65, "valence_top_at": "near k = (0.39, 0, 0.94)", "conduction_bottom_at": "Γ", "valence_spin_splitting_meV": 0, "valence_spin_splitting_coefficient_α_eV_Å": 0, "conduction_spin_splitting_meV": 0, "conduction_spin_splitting_coefficient_α_eV_Å": 0}, "structure": {"cell": {"a": 5.766, "b": 8.744, "c": 17.496}, "sites": [["Rb", "4g", 0, 0.2935, 0], ["Rb", "4i", 0, 0, 0.1699], ["Rb", "8l", 0, 0.2268, 0.3407], ["As", "4j", 0.5, 0, 0.318], ["Te", "2b", 0, 0.5, 0.5]], "relaxed_in": "r²SCAN+rVV10", "starting_structure": "a calculated one from the Alexandria database"}, "ground_state": {"method": "r²SCAN+rVV10", "program": "dft", "energy_above_hull_meV_per_atom": 0, "magnetic_order": "none"}, "notes_on_the_results": {"notes": ["Without the coupling, neither edge is a threefold level that lies clear of the other bands, so no split-off energy is given."]}, "run_times": {"this_property": ["r²SCAN single point, 2 runs (11 atoms): 6 s (24 k-points) and 18 s (120 k-points) on 4 vCPUs (Intel Xeon).", "r²SCAN single point with band energies (11 atoms, 48 k-points, bands at 63 k-points): 9 s on 16 vCPUs (Intel Xeon).", "r²SCAN single point with band energies (11 atoms, 48 k-points, bands at 11 k-points): 11 s on 4 vCPUs (AMD EPYC).", "r²SCAN+SOC single point with band energies (11 atoms, 45 k-points, with a search for the band edges over many further k-points): 15 s on 16 vCPUs (AMD EPYC).", "Together these used 8.7 vCPU-minutes."]}}